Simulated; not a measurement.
{"formula": "Pb4FeSb6S14", "space_group": "Pbam", "property": "the elastic constants, and the bulk, shear and Young's moduli", "method": {"name": "small strains, starting from the crystal as relaxed in LDA", "program": "our DFT code", "run_in": "LDA", "as_run": ["Our DFT code strained the relaxed crystal, in LDA."], "in_general": "The cell is strained slightly along each independent direction, its atoms are relaxed, and the elastic constants are read from the stresses, in the ground state's own method and magnetic order. The moduli are Hill's means for a dense polycrystal at 0 K. They say how a perfect crystal gives at first, and nothing of when it yields or breaks. Our DFT code, VASP or ABINIT gives the forces and stresses, and our own scripts fit the constants to them. Outside our DFT code they also relax the atoms, and they correct VASP's stress for its cutoff."}, "notes": ["Our DFT code strained the relaxed crystal, in LDA."], "caution": "Some of these results are doubtful; see the notes after them.", "structure": {"cell": {"a": 15.298, "b": 18.737, "c": 3.814}, "sites": [["Pb", "4g", 0.0769, 0.2591, 0], ["Pb", "4g", 0.172, 0.8631, 0], ["Fe", "2a", 0, 0, 0], ["Sb", "4h", 0.1063, 0.452, 0.5], ["Sb", "4h", 0.1319, 0.6588, 0.5], ["Sb", "4h", 0.1826, 0.0725, 0.5], ["S", "4g", 0.0004, 0.6014, 0], ["S", "4g", 0.0728, 0.1007, 0], ["S", "4g", 0.2226, 0.4956, 0], ["S", "4g", 0.227, 0.706, 0], ["S", "4h", 0.0529, 0.7736, 0.5], ["S", "4h", 0.0813, 0.9672, 0.5], ["S", "4h", 0.1892, 0.3396, 0.5]], "relaxed_in": "LDA", "starting_structure": "a measured one from the Crystallography Open Database"}, "values": {"bulk_modulus_in_GPa": null, "shear_modulus_in_GPa": null, "Young's_modulus_in_GPa": null}, "notes_on_the_results": {"notes": ["Stiffness: a strain of about 1% moves atoms by up to 0.18 Å, too far for the stresses to be taken as linear in it, so there are no reliable elastic constants. The crystal is very soft along that motion, or unstable. Atoms of the site Sb1 move furthest, one of them roughly along c, under the strain ε₄ = +1.5%, ε₅ = +1.5% (x along a and y in the plane of a and b).", "A linear fit to the stresses all the same gives, in GPa, C₁₁ = 81.8, C₁₂ = 31.7, C₁₃ = 42.0, C₂₂ = 64.7, C₂₃ = 28.8, C₃₃ = 111, C₄₄ = 18.4, C₅₅ = 23.6, C₆₆ = 27.2 (atoms relaxed under strains of about 1%, x along a and y in the plane of a and b). Hill's mean of those gives a bulk modulus of 49.8 GPa and a shear modulus of 23.6 GPa. These numbers may be far off, and don't count as results."]}, "run_times": {"this_calculation": ["Our DFT code, LDA relaxation in a fixed cell for the elastic constants, 8 runs (50 atoms, 156 k-points): from 14 min (8 steps) to 60 min (9 steps) on 16 vCPUs, summing to 3.7 h."]}}